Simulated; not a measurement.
{"formula": "LiVSi2O6", "space_group": "C2/c", "property": "relaxed structure and formation energy", "method": {"name": "r²SCAN+U (U = 1 eV on V)", "program": "dft", "known_error": "On oxides and halides with a U in our tests, it missed measured formation enthalpies by 0.03 eV per atom and volumes by 1% on average. Its competing phases and elements may have used any of our builds. Put on one zero, their energies agreed within 0.13 meV per atom in nine of ten, but about one magnetic run in fifty ended in another state."}, "notes": ["The hull is built from a list of measured and predicted phases of these elements, in the same method. Most of those were relaxed by a learned potential and then loosely by DFT, which in a few left the potential's cell as it was.", "The energies of the metals with a U, and of O₂, F₂ and Cl₂, each have a shift that is fitted to measured formation enthalpies.", "A label such as O1 counts that element's sites, in the structure's order.", "The formation energy is relative to bcc Li, V's fitted energy, diamond Si and O₂'s fitted energy.", "In our tests on oxides, the gap in r²SCAN with a U missed measured ones by 0.5 eV on average, and was about as often too wide as too narrow.", "r²SCAN+U can choose the wrong magnetic order, or give one to a crystal that really has none."], "caution": "Some of these results are doubtful; see the notes after them.", "values": {"formation_energy_eV_per_atom": -2.895, "energy_above_hull_meV_per_atom": 0, "band_gap_eV": 1.83, "gap_is_direct": false, "least_direct_gap_eV": 1.85, "density_g_per_cm3": 3.36, "volume_Å3_per_atom": 10.39, "magnetic_order": "antiferromagnetic", "kind_of_order_is_decided_in_this_method": true, "net_moment_μB_per_formula_unit": 0.0, "dimensions_of_bonding": 3, "is_polar": false, "nearest_neighbours_Å": {"Si–O": 1.6, "V–O": 1.92, "Li–O": 2.02}, "neighbours": {"Li": "6 O (2 at 2.02, 2 at 2.16 and 2 at 2.50 Å)", "V": "6 O (2 at 1.92 and 4 at 2.08 Å) [VO₆ octahedron, angles 83 to 98°]", "Si": "4 O (1 at 1.60 and 3 at 1.63 Å) [SiO₄ tetrahedron, angles 105 to 116°]", "O1": "1 Si at 1.63 Å, 1 Li at 2.02 Å and 2 V at 2.08 Å", "O2": "1 Si at 1.60 Å, 1 V at 1.92 Å (Si–O–V 146°) and 1 Li at 2.16 Å", "O3": "2 Si at 1.63 Å (142° apart) and 1 Li at 2.50 Å"}, "shortest_distances_of_other_pairs_Å": {"Li–Si": 2.93, "Li–V": 3.02, "Si–Si": 3.08, "V–V": 3.11, "V–Si": 3.25}, "lowest_mixture_of_other_formulas": [{"formula": "Li2Si2O5", "space_group": "Ccc2", "share_of_atoms": 0.45, "formation_energy_eV_per_atom": -2.916, "structure_is_from": "the Materials Project"}, {"formula": "V2SiO5", "space_group": "Fddd", "share_of_atoms": 0.4, "formation_energy_eV_per_atom": -2.754, "structure_is_from": "Alexandria"}, {"formula": "SiO2", "space_group": "P3_221", "share_of_atoms": 0.15, "formation_energy_eV_per_atom": -3.12, "structure_is_from": "the Materials Project"}], "energy_above_that_mixture_meV_per_atom": -14}, "measured": ["Measured at an unlisted temperature: a = 9.630 Å, b = 8.585 Å, c = 5.308 Å and β = 109.72° (Ishii et al., Journal of Solid State Chemistry, 2016; COD 1560637). The relaxed volume is 0.6% larger. In the measured cell, the relaxed fractional coordinates put every atom within 0.05 Å of its measured place.", "The measured magnetic order is antiferromagnetic, down to 5 K, by nuclear magnetic resonance, on a powder (Pedrini et al., arXiv:cond-mat/0606150, 2006).", "The measured Néel temperature is 24 K, by nuclear magnetic resonance, on a powder (Pedrini et al., arXiv:cond-mat/0606150, 2006).", "A real order can be non-collinear, or repeat over a longer distance than any of the few arrangements that are calculated.", "Measured: volume 10.33 Å³/atom (293 K, diffraction).", "Measured: volume 10.33 Å³/atom (diffraction)."], "structure": {"cell": {"a": 9.647, "b": 8.597, "c": 5.32, "beta": 109.63}, "sites": [["Li", "4e", 0, 0.2402, 0.25], ["V", "4e", 0, 0.5933, 0.25], ["Si", "8f", 0.2025, 0.0909, 0.7289], ["O", "8f", 0.1176, 0.4122, 0.1581], ["O", "8f", 0.1288, 0.2597, 0.6675], ["O", "8f", 0.1444, 0.0007, 0.4425]], "relaxed_in": "r²SCAN+U (U = 1 eV on V)", "before_relaxation": {"source": "a measured one from the Crystallography Open Database", "space_group": "C2/c", "cell": {"a": 9.63, "b": 8.585, "c": 5.308, "beta": 109.72}, "sites": [["Li", "4e", 0, 0.2346, 0.25], ["V", "4e", 0, 0.5941, 0.25], ["Si", "8f", 0.2032, 0.0907, 0.731], ["O", "8f", 0.1166, 0.4136, 0.1552], ["O", "8f", 0.1309, 0.2598, 0.673], ["O", "8f", 0.1443, 0.0029, 0.4419]]}}, "notes_on_the_results": {"notes": ["A learned potential took the relaxation's first steps, and DFT finished it. Its relaxation looked for no distortion of lower symmetry, except any that an order of spins or orbitals brings. A separate calculation of its harmonic phonons, in the same method, gave an imaginary mode. That may mean that the crystal would distort at 0 K, but in a metal or a magnet it can also be only an error of that calculation. These values are for the structure as given.", "Through its 6 O, Li shares edges with 3 V and 2 Si, and corners with 4 Si. Through its 6 O, V shares edges with 3 Li and 2 V, and corners with 6 Si. Through its 4 O, Si shares an edge with 1 Li, and corners with 2 Li, 3 V and 2 Si (Si–O–Si 142°).", "Another structure of this formula, a measured one (COD 1560638) in space group P2_1/c, is level with the crystal, and has nearly the same volume.", "The relaxed crystal is itself among the listed phases, one from the Materials Project, and the Materials Project or the COD lists a sample in its space group.", "Occupations of the d shells' natural orbitals, out of 1 for each spin, with U = 1 eV on V: V, majority 0.99 × 2, 0.26, 0.20, 0.13 and minority 0.22, 0.19, 0.10, 0.07 × 2.", "The electrons with a U may settle in several states, and this is the lowest that a search found in this cell.", "The band gap is indirect, from the zone-boundary point k = (0.5, 0.5, 0) to the zone-boundary point k = (1, 0, 0). The least direct gap lies at the zone-boundary point k = (1, 0, 0). Here k is in the reciprocal axes of the conventional cell."]}, "run_times": {"relaxation_and_ground_state": ["r²SCAN+U single point, 10 runs (20 atoms): from 9 s (48 k-points, light settings) to 22 s (48 k-points, spin-polarised) on 4 vCPUs (AMD EPYC), summing to 2.6 min.", "r²SCAN+U single point, 10 runs (spin-polarised): from 7 s (40 atoms, 24 k-points, light settings) to 17 s (20 atoms, 175 k-points) on 16 vCPUs, summing to 1.9 min.", "r²SCAN+U search for the lowest filling of the orbitals, 2 runs (20 atoms, 12 k-points, spin-polarised, light settings): 10 to 71 s each on 4 vCPUs (AMD EPYC).", "r²SCAN+U relaxation, 2 runs (20 atoms, 48 k-points, spin-polarised, 6 steps): 17 to 22 s each on 16 vCPUs.", "r²SCAN+U single point with band energies, 2 runs (20 atoms, 175 k-points, spin-polarised): 22 s (bands at 29 k-points) and 33 s (bands at 107 k-points) on 16 vCPUs (AMD EPYC).", "Together these used 71 vCPU-minutes."]}}